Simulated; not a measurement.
{"formula": "Rb2PtSb2", "space_group": "Cmcm", "property": "Mössbauer parameters", "of": {"nucleus": "121Sb"}, "method": {"name": "r²SCAN+rVV10", "program": "dft", "known_error": "In our tests its isomer shifts missed 16 measured ones by 0.5 mm/s on average, and its quadrupole couplings missed 83 measured ones of various elements, three of them Sb's, by 10% in the median."}, "notes": ["The parameters are for atoms at rest. Velocities are for the γ ray of 37.13 keV. The coupling is eQVzz, for the ground level's tabulated quadrupole moment Q of −543 mb (Stone, IAEA, INDC(NDS)-0833, 2021).", "The isomer shift is against InSb, from the density at the nucleus by a straight line that is fitted to the measured shifts of 16 sites. In our tests that line put InSb itself at +0.47 mm/s, and not at zero. How well it ranks similar crystals hasn't been tested.", "Spin–orbit coupling is left out, which can move the gradients at and beside Pt and Sb. In our tests it moved some heavy elements' by next to nothing, and Bi's in Bi₂Se₃ by over half.", "The remaining notes are on the crystal's structure and ground state.", "Without spin–orbit coupling, a narrow gap in r²SCAN+rVV10 of a compound of Sb, Te, Hg or Tl can be too wide as well as too narrow."], "values": {"sites": {"Sb": {"isomer_shift_mm_per_s": 0.03, "quadrupole_coupling_mm_per_s": -9.9, "Vzz_1e21_V_per_m2": 22.6, "asymmetry": 0.21, "Vzz_axis": "at 72° to its shortest bond (to Pt)"}}}, "structure": {"cell": {"a": 7.169, "b": 14.69, "c": 6.63}, "sites": [["Rb", "4c", 0, 0.1962, 0.25], ["Rb", "4c", 0, 0.5994, 0.25], ["Pt", "4a", 0, 0, 0], ["Sb", "8g", 0.196, 0.8951, 0.25]], "relaxed_in": "r²SCAN+rVV10", "starting_structure": "a calculated one from the Alexandria database"}, "ground_state": {"method": "r²SCAN+rVV10", "program": "dft", "energy_above_hull_meV_per_atom": 0, "magnetic_order": "none"}, "notes_on_the_results": {"notes": ["By Löwdin's projections, Sb's valence shell holds 1.72 s and 3.81 p electrons, of which the p orbital along the axis of Vzz holds 1.07 electrons, and the two across it 1.37 each on average. These counts move charge from anions to cations, so they compare only between sites with like neighbours, and to about 0.03 electron. In our tests such counts followed large changes of a gradient, but not always those of about 10%. In a few test crystals an s electron was worth about −19 mm/s of shift, and a p electron +1."]}, "run_times": {"this_property": ["r²SCAN+rVV10 single point with electric field gradients (10 atoms, 120 k-points): 25 s on 4 vCPUs (Intel Xeon).", "r²SCAN+rVV10 single point (10 atoms, 120 k-points): 28 s on 4 vCPUs (Intel Xeon).", "Together these used 3.5 vCPU-minutes."]}}